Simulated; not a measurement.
{"material": "amorphous Ta₇₃Zn₁₈W₉ oxide", "family": "optical oxide films and glasses", "design": {"base": "Ta", "second": "W", "second_percent": 9, "third": "Zn", "third_percent": 18, "fourth": null, "fourth_percent": 0}, "nominal_atomic_percent": {"O": 69.47, "Ta": 22.29, "W": 2.75, "Zn": 5.5}, "method": "One cell of this glass, which learned potentials quenched from the melt and DFT then relaxed. One cell's values scatter about the glass's. Springs kept the hot anions from pairing. So fast a quench leaves more disorder than a real glass has, and the composition may really crystallise or unmix. VASP then calculated the cells in r²SCAN+rVV10 at one k-point, without spin. A cell counts as relaxed if no force is over 0.15 eV/Å. A learned potential proposes how the ions follow a strain or a field, and directions in which it slides are pinned. That can leave one cell's modulus a fifth too high. The moduli are Voigt's averages, an upper bound. Neighbours are counted within 1.32 times the cation's usual distance to its three nearest anions, and their means are over the cations. The mean bond length averages each kind of bond's median. The formation energy is from the elements' crystals and molecules, whose runs had their own cutoff and k-meshes, with no correction. The electrons' responses are plain r²SCAN's. The spectrum is of independent electrons on a finer mesh, with the empty bands raised by HSE06's shift. Tauc's line is fitted where α is 30,000 to 200,000 per cm, and no gap is given where it ends well below the cells' lowest transitions. The index is at 633 nm, from ε∞ in a finite field, with that spectrum's dispersion.", "check_against_measurements": {"summary": "Against measurements on dense films and bulk glasses of oxides and oxynitrides, this method's mean error, and its root-mean-square error in a change, were: density 1% low and 5% (45 cases); Young's modulus 18% low and 21% (29 cases); index 1% high and 3% (34 cases); dielectric constant κ 3% low and 37% (76 cases); Tauc gap 13% low and 23% (31 cases, and 1 with no value). Over amorphous materials of all sorts, they were 1% high and 2% for 50 bond lengths, and 1% high and 13% for 53 coordination numbers. No formation energy or thermal conductivity was compared.", "properties": {"density": {"bar": "met", "least_change_taken_as_resolved": "12%"}, "Young's modulus": {"bar": "missed, with an error in a change of 21% (23% among films), against a bar of 11% and 64% for predicting no change", "least_change_taken_as_resolved": "26%"}, "refractive index": {"bar": "missed, with an error in a change of 4.1% among films, against a bar of 3.5% and 19% for predicting no change", "least_change_taken_as_resolved": "7%"}, "dielectric constant κ": {"bar": "missed, with an error in a change of 37% (45% among films), against a bar of 15% and 90% for predicting no change", "least_change_taken_as_resolved": "57%"}, "Tauc gap": {"bar": "missed, with an error in a change of 23%, against a bar of 9% and 39% for predicting no change", "least_change_taken_as_resolved": "26%"}, "mean bond length": {"bar": "missed, with an error in a change of 2.7% among films, against a bar of 2% and 22% for predicting no change", "least_change_taken_as_resolved": "4%"}, "mean coordination number": {"bar": "missed, with an error in a change of 13% (15% among films), against a bar of 10% and 69% for predicting no change", "least_change_taken_as_resolved": "17%"}}}, "atoms_in_the_cell": {"O": 67, "Ta": 22, "W": 2, "Zn": 6}, "density_g_per_cm3": 7.089, "youngs_modulus_gpa": 81.369, "mean_coordination": 5.167, "mean_bond_length_angstrom": 1.941, "formation_energy_ev_per_atom": -2.774, "static_dielectric_constant": 17.263, "refractive_index": 2.053, "tauc_gap_ev": 4.622, "bulk_modulus_gpa": 66.12, "shear_modulus_gpa": 31.419, "electronic_dielectric_constant": 4.046, "hse06_gap_between_levels_at_gamma_ev": 4.235, "failures": [], "structure_from_the_learned_potential": {"cubic_cell_side_angstrom": 11.119, "positions_angstrom": {"O": [[3.804, 3.889, 8.58], [1.276, 5.086, 8.066], [9.504, 2.456, 3.626], [2.148, 2.188, 7.122], [2.996, 9.325, 0.232], [4.062, 2.502, 0.959], [7.436, 0.587, 1.304], [4.298, 8.578, 5.402], [8.587, 5.906, 7.856], [9.744, 3.683, 0.76], [8.629, 5.694, 10.484], [6.203, 7.751, 3.937], [5.105, 5.906, 5.622], [8.055, 8.414, 9.107], [2.461, 0.265, 2.161], [5.857, 2.123, 2.985], [9.959, 0.641, 0.008], [8.779, 3.454, 8.86], [7.943, 2.638, 5.969], [9.948, 10.828, 2.822], [9.41, 10.613, 8.524], [6.069, 0.357, 5.155], [9.011, 8.159, 5.551], [0.096, 5.615, 2.562], [5.129, 3.178, 5.624], [4.833, 5.277, 2.94], [10.574, 8.303, 3.305], [2.253, 9.085, 3.499], [8.748, 9.294, 0.691], [0.328, 9.679, 5.345], [4.258, 7.803, 2.138], [0.594, 9.948, 10.487], [1.508, 7.52, 1.455], [2.971, 10.904, 6.039], [0.242, 1.987, 9.445], [3.385, 0.563, 9.722], [3.995, 5.672, 10.926], [10.656, 7.501, 10.586], [2.59, 6.62, 4.097], [6.683, 9.401, 6.709], [4.075, 6.246, 7.944], [7.805, 9.749, 3.966], [7.319, 0.829, 7.662], [0.676, 2.818, 1.847], [6.263, 10.492, 9.588], [4.881, 10.171, 3.371], [0.6, 1.43, 5.179], [4.75, 1.319, 7.501], [3.878, 9.7, 8.365], [6.826, 3.188, 0.504], [2.121, 7.997, 6.678], [1.17, 10.967, 8.078], [2.166, 7.18, 9.643], [3.017, 2.615, 3.814], [0.26, 6.574, 5.219], [5.235, 8.244, 10.584], [8.596, 4.769, 2.59], [0.493, 3.883, 4.41], [9.338, 0.121, 5.565], [2.86, 4.464, 5.977], [4.876, 10.982, 0.828], [9.056, 5.036, 5.707], [10.528, 7.344, 7.902], [10.22, 3.031, 6.87], [6.703, 6.082, 1.006], [1.646, 4.266, 10.568], [6.507, 4.156, 7.525]], "Ta": [[9.818, 6.68, 6.254], [10.428, 3.859, 2.668], [1.876, 2.936, 5.199], [1.276, 8.209, 10.858], [6.199, 1.691, 6.325], [2.172, 9.359, 5.41], [3.493, 9.933, 2.121], [9.681, 9.648, 4.406], [5.057, 6.872, 0.687], [5.699, 1.759, 1.248], [2.697, 5.221, 9.451], [4.628, 4.615, 6.998], [6.061, 9.481, 4.736], [7.999, 4.621, 0.832], [3.021, 0.594, 7.829], [7.5, 10.171, 8.219], [9.265, 7.068, 9.371], [9.905, 1.867, 5.356], [0.926, 7.118, 3.232], [4.459, 10.104, 10.174], [4.567, 6.743, 4.035], [10.961, 0.123, 9.342]], "W": [[8.363, 4.04, 7.307], [9.008, 10.886, 1.248]], "Zn": [[4.033, 8.057, 7.371], [2.465, 2.166, 1.915], [0.678, 3.254, 8.059], [1.785, 6.098, 6.46], [0.248, 3.05, 11.033], [4.804, 3.536, 3.701]]}}, "structure_relaxed_by_dft": {"cubic_cell_side_angstrom": 11.084, "positions_angstrom": {"O": [[3.79, 3.857, 8.58], [1.268, 5.09, 8.076], [9.431, 2.378, 3.543], [2.156, 2.172, 7.094], [2.961, 9.308, 0.285], [4.024, 2.493, 0.902], [7.389, 0.589, 1.345], [4.289, 8.537, 5.361], [8.554, 5.861, 7.808], [9.681, 3.617, 0.733], [8.649, 5.641, 10.395], [6.242, 7.752, 3.954], [5.126, 5.839, 5.583], [7.973, 8.37, 9.056], [2.415, 0.292, 2.21], [5.819, 2.181, 2.95], [9.855, 0.592, 11.016], [8.738, 3.429, 8.851], [7.964, 2.622, 5.905], [9.981, 10.766, 2.765], [9.406, 10.515, 8.433], [6.085, 0.406, 5.157], [8.949, 8.165, 5.498], [0.158, 5.534, 2.62], [5.057, 3.169, 5.544], [4.807, 5.392, 2.803], [10.548, 8.251, 3.297], [2.218, 9.057, 3.509], [8.655, 9.225, 0.708], [0.317, 9.648, 5.348], [4.231, 7.852, 2.217], [0.609, 9.931, 10.468], [1.51, 7.448, 1.46], [3.033, 10.872, 6.031], [0.266, 1.949, 9.385], [3.376, 0.518, 9.728], [3.962, 5.628, 10.946], [10.622, 7.509, 10.552], [2.601, 6.609, 4.164], [6.658, 9.391, 6.677], [4.08, 6.206, 7.902], [7.788, 9.794, 3.898], [7.302, 0.85, 7.656], [0.642, 2.798, 1.821], [6.283, 10.455, 9.62], [4.868, 10.185, 3.389], [0.658, 1.343, 5.154], [4.753, 1.365, 7.501], [3.933, 9.669, 8.356], [6.779, 3.175, 0.43], [2.122, 8.003, 6.709], [1.206, 10.881, 8.019], [2.188, 7.171, 9.614], [2.971, 2.716, 3.743], [0.252, 6.566, 5.221], [5.16, 8.175, 10.678], [8.575, 4.769, 2.534], [0.348, 3.758, 4.488], [9.338, 0.169, 5.505], [2.81, 4.453, 5.985], [4.848, 10.937, 0.857], [8.999, 5.012, 5.636], [10.474, 7.325, 7.848], [10.186, 3.041, 6.867], [6.726, 6.086, 0.965], [1.614, 4.248, 10.551], [6.475, 4.014, 7.466]], "Ta": [[9.733, 6.667, 6.201], [10.344, 3.827, 2.644], [1.865, 2.9, 5.184], [1.296, 8.187, 10.845], [6.205, 1.759, 6.315], [2.174, 9.347, 5.428], [3.462, 9.926, 2.15], [9.675, 9.647, 4.374], [5.013, 6.77, 0.837], [5.671, 1.761, 1.218], [2.696, 5.197, 9.457], [4.575, 4.557, 6.962], [6.084, 9.515, 4.715], [7.972, 4.594, 0.76], [3.053, 0.585, 7.843], [7.486, 10.152, 8.195], [9.242, 7.075, 9.333], [9.939, 1.913, 5.288], [0.942, 7.082, 3.257], [4.491, 10.013, 10.188], [4.581, 6.801, 4.073], [10.946, 0.092, 9.272]], "W": [[8.355, 4.011, 7.277], [8.954, 10.83, 1.235]], "Zn": [[4.052, 8.028, 7.367], [2.433, 2.177, 1.863], [0.704, 3.25, 8.034], [1.746, 6.112, 6.48], [0.212, 3.006, 10.97], [4.77, 3.632, 3.615]]}}, "run_times": ["melt and quench on the learned potential PET-MAD-S 1.6 (with VASP's single points, to correct its pressure), 6 runs (97 to 101 atoms): 7,798 to 8,790 s each on 4 vCPUs (AMD EPYC).", "r²SCAN+rVV10 relaxation in VASP, 6 runs (97 to 101 atoms): 924 to 3,893 s each on 16 vCPUs (AMD EPYC, Intel Xeon).", "r²SCAN response to a field in VASP, 4 runs (97 to 101 atoms): 2,451 to 6,318 s each on 16 vCPUs (AMD EPYC, Intel Xeon).", "r²SCAN+rVV10 force constants in VASP, 4 runs (97 to 101 atoms): 928 to 3,127 s each on 16 vCPUs (AMD EPYC, Intel Xeon).", "r²SCAN+rVV10 elastic constants in VASP, 6 runs (97 to 101 atoms): 1,688 to 3,969 s each on 16 vCPUs (AMD EPYC, Intel Xeon).", "HSE06 levels in VASP, 4 runs (97 to 101 atoms): 282 to 401 s each on 16 vCPUs (AMD EPYC, Intel Xeon).", "r²SCAN optical spectrum in VASP, 4 runs (97 to 101 atoms): 633 to 1,868 s each on 16 vCPUs (AMD EPYC, Intel Xeon).", "r²SCAN response to a field in VASP (again, by damped steps, as the Born charges had missed their sum rule) (99 atoms): 6,030 s on 16 vCPUs (AMD EPYC)."]}